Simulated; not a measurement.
{"formula": "ZnGa2GeN4", "space_group": "I-42m", "property": "surface energy and band edges", "of": {"face": "(1 0 1)", "terminations": ["half a plane of Zn, with N at 0.57 Å beneath it as cut", "half a plane of Zn, with N at 0.57 Å beneath it as cut"]}, "method": {"name": "r²SCAN on a slab, with HSE06 for the band edges that are marked so", "program": "dft", "known_error": "In our tests on ten faces, ionisation energies were on average 0.4 eV off in HSE06 and 0.8 in r²SCAN, and up to 1.1 and 1.7 too low (MgO), and seven faces' affinities 0.3 and 0.4 eV off on average, and up to 0.9 and 1.2; the surface energy is untested."}, "notes": ["The band edges are the crystal's own, and leave out the face's states in the gap, which either side may hold.", "The cut leaves half of one plane on each side, and a face that ends in a whole plane can have very different values.", "The cut breaks 8.9 Ga–N (1.95 Å) and 8.9 Zn–N (2.03 Å) bonds per nm², for the two new faces together.", "The slab's two sides end in the same planes, but their atoms may lie differently, so its energy and stress are their means, and any pair of numbers has one for each.", "The slab is bare and stoichiometric. A learned potential (PET-OMat) chose its cut and starting positions, from which r²SCAN relaxed it, with its middle held. A reconstruction may have been missed.", "The remaining notes are on the crystal's structure and ground state.", "The gap in r²SCAN is typically 20 to 30% too narrow, by our tests."], "structure": {"cell": {"a": 4.524, "c": 8.867}, "sites": [["Zn", "2a", 0, 0, 0], ["Ga", "4d", 0, 0.5, 0.25], ["Ge", "2b", 0, 0, 0.5], ["N", "8i", 0.234, 0.234, 0.3748]], "relaxed_in": "r²SCAN", "starting_structure": "a calculated one from the Alexandria database", "slab": {"atoms": 80, "thickness_A": 20.1, "surface_cell": {"a": 5.47, "b": 8.42, "gamma": 101.8}}}, "values": {"mean_surface_energy_J_per_m2": 2.48, "ionisation_energy_eV": [5.91, 6.0], "electron_affinity_eV": [3.81, 3.9], "ionisation_energy_hse06_eV": [6.34, 6.44], "electron_affinity_hse06_eV": [3.35, 3.45], "filled_surface_states_above_valence_top_eV": 0.94, "empty_surface_states_below_conduction_bottom_eV": 0.24, "mean_tensile_surface_stress_averaged_over_directions_N_per_m": -0.8, "outer_atoms_move_out_from_slab_middle_A": [{"Zn": -0.34}, {"Zn": -0.37}]}, "ground_state": {"method": "r²SCAN", "program": "dft", "energy_above_hull_meV_per_atom": 6, "magnetic_order": "none"}, "notes_on_the_results": {"notes": ["Another cut of this face gives 2.52 J/m²."]}, "run_times": {"this_property": ["The learned potential PET-OMat, first guess at the structure, which DFT may not use (8 atoms): 9 s on 4 vCPUs (Intel Xeon).", "The learned potential PET-OMat, screening and relaxations of candidate slabs, 4 runs (at most 128 atoms): from 64 s (1 face) to 4.0 min (13 faces) on 16 vCPUs, summing to 7.5 min.", "r²SCAN single point, 22 runs: from 13 s (48 atoms, 6 k-points, cell with vacuum) to 7.6 min (80 atoms, 70 k-points, cell with vacuum) on 16 vCPUs (AMD EPYC), summing to 33 min.", "r²SCAN single point, 11 runs: from 9 s (8 atoms, 128 k-points) to 2.2 min (8 atoms, 2,250 k-points) on 4 vCPUs (AMD EPYC), summing to 7.4 min.", "r²SCAN relaxation in a fixed cell, 6 runs (cell with vacuum): from 15 s (32 atoms, 9 k-points, 5 steps) to 95 s (80 atoms, 15 k-points, 5 steps) on 16 vCPUs, summing to 4.4 min.", "r²SCAN single point with band energies, 3 runs (cell with vacuum): from 42 s (48 atoms, 16 k-points, bands at 24 k-points) to 2.7 min (80 atoms, 24 k-points, bands at 29 k-points) on 16 vCPUs (AMD EPYC), summing to 5.5 min.", "r²SCAN single point with band energies, 2 runs (8 atoms, bands at 1 k-point): 6 s (75 k-points) and 8 s (5×5×5 k-mesh) on 4 vCPUs (AMD EPYC).", "HSE06 single point (8 atoms, 5×5×5 k-mesh): 8 s on 16 vCPUs (AMD EPYC).", "HSE06 single point, 3 runs (cell with vacuum): from 3.4 min (32 atoms, 9 k-points) to 24 min (48 atoms, 8 k-points) on 16 vCPUs (AMD EPYC), summing to 43 min.", "Together these used 25 vCPU-hours.", "These runs were for 7 cuts of its faces together."]}}